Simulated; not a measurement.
{"formula": "SrAu2BiSb", "space_group": "P2_1/m", "property": "band gap", "method": {"name": "HSE06, without phonons or spin–orbit coupling, but for the values that name the coupling", "program": "dft", "known_error": "In our tests HSE06 closed several narrow gaps, of up to 0.3 eV, and an optical one of 0.75 eV. A zero can also be false where the real crystal has a lower symmetry."}, "structure": {"cell": {"a": 4.848, "b": 4.654, "c": 11.672, "beta": 90.45}, "sites": [["Sr", "2e", 0.2203, 0.25, 0.2329], ["Au", "2e", 0.2233, 0.25, 0.6555], ["Au", "2e", 0.826, 0.25, 0.0099], ["Bi", "2e", 0.7427, 0.25, 0.5009], ["Sb", "2e", 0.326, 0.25, 0.8778]], "relaxed_in": "r²SCAN+rVV10", "starting_structure": "a calculated one, made by putting other elements into a structure from the Materials Project or the Crystallography Open Database and relaxing it with the learned potential PET-OMat"}, "values": {"band_gap_eV": 0.0, "band_gap_with_spin_orbit_eV": 0.0}, "ground_state": {"method": "r²SCAN+rVV10", "program": "dft", "energy_above_hull_meV_per_atom": 43, "band_gap_eV": 0.0, "band_gap_with_spin_orbit_eV": 0.0, "magnetic_order": "none"}, "notes_on_the_results": {"notes": ["When HSE06 is made self-consistent with spin–orbit coupling, there is still no gap."]}, "run_times": {"this_property": ["HSE06 single point with band energies (10 atoms, 64 k-points, bands at 6 k-points): 37 s on 16 vCPUs (AMD EPYC).", "r²SCAN+SOC single point with band energies (10 atoms, 100 k-points, with a search for the band edges over many further k-points): 26 s on 16 vCPUs (AMD EPYC).", "HSE06+SOC single point with band energies (10 atoms, 64 k-points, bands at 4 k-points): 3.7 min on 32 vCPUs (AMD EPYC).", "r²SCAN single point (10 atoms, 40 k-points): 13 s on 4 vCPUs (AMD EPYC).", "r²SCAN single point (10 atoms, 336 k-points): 14 s on 16 vCPUs (AMD EPYC).", "r²SCAN single point with band energies (10 atoms, 160 k-points, bands at 244 k-points): 9 s on 16 vCPUs (AMD EPYC).", "Together these used 2.4 vCPU-hours."]}}